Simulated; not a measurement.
{"formula": "CaSnO3", "space_group": "R-3", "property": "point defect", "of": {"defect": "Pm on Ca's site"}, "method": {"name": "r²SCAN supercell at one k-point, searched from several starting structures in PBEsol, corrected for its size, and set against HSE06's band edges, with the 4f electrons of Pm held in the core, as many as Pm³⁺ has", "program": "VASP 6.6.1, with our DFT code for the band edges and the permittivity, and pydefect 0.10.1 for the correction", "known_error": "This sort of defect wasn't checked systematically, but donors' levels deeper than 0.1 eV were 0.4 eV from measured ones on average, and anion vacancies' 0.6 eV; any level at which the 4f shell of Pm gains or loses an electron is missing, and so is any charge that needs one; formation energies were 0.5 eV off for Schottky and Frenkel pairs, nearly all in halides, and a like calculation of neutral oxygen vacancies was 0.8 eV off."}, "notes": ["Charges from +1 to −1 were calculated, in a supercell of 60 atoms whose images lie 9.8 Å apart. There, at one mean-value k-point, away from Γ, VASP relaxed nine defect structures with PBEsol, and then, with r²SCAN, the best at each charge that the defect held. A relaxation stops, often at its first step in the second functional, once it is predicted to gain under 4 meV more in the first or 8 meV in the second, and that gain is counted. One that runs out of steps may have up to 50 meV left. The size correction (after Kumagai and Oba) uses a static permittivity of 10.1.", "The remaining notes are on the crystal's structure and ground state.", "A real form can lie above another if it is made at high pressure or temperature. DFT can also misrank two forms, as r²SCAN puts rutile above anatase, and hcp Co above bcc.", "The gap in r²SCAN is typically 20 to 30% too narrow, by our tests."], "caution": "Some of these results are doubtful; see the notes after them.", "structure": {"cell": {"a": 5.502, "c": 15.3}, "sites": [["Ca", "6c", 0, 0, 0.1376], ["Sn", "6c", 0, 0, 0.3456], ["O", "18f", 0.0195, 0.3885, 0.924]], "relaxed_in": "r²SCAN", "starting_structure": "a measured one from the Crystallography Open Database"}, "values": {"host_band_gap_eV": 4.79, "stable_charges": [1, 0], "further_charges_may_be_stable": true, "transition_levels": [{"charges": "+1/0", "above_valence_band_eV": null, "below_conduction_band_eV": null}], "formation_energy_with_fermi_level_at_valence_band_top_eV": {"+1": -2.71, "0": null, "-1": 7.26}, "formation_energy_with_fermi_level_in_mid_gap_eV": -0.31, "growth_for_these_energies": {"favours_the_defect": "most", "chemical_potentials_from_elements_at_0_K_eV": {"Pm": -5.39, "Ca": -3.82}, "in_equilibrium_with": ["elemental Sn", "solid Ca₂SnO₄ from the Materials Project", "solid Pm₂Sn₂O₇ (structure by analogy)"]}, "unpaired_electrons_outside_4f_shells": {"+1": 0, "0": 1}}, "ground_state": {"method": "r²SCAN", "program": "our DFT code", "energy_above_hull_meV_per_atom": 13, "magnetic_order": "none"}, "notes_on_the_results": {"notes": ["Aligned by the mean electrostatic potential, HSE06's valence-band top lies 0.77 eV below r²SCAN's, and its conduction-band bottom 0.23 eV above r²SCAN's, whose gap is 3.80 eV with the supercell's settings. These values leave out spin–orbit coupling, which hardly changes the ground state's gap. Unless it is said below, a deep level stays put while those edges move, so its depth changes by that edge's shift.", "It isn't known whether the defect can turn negative.", "At a charge of +1, it has 6 O at 2.28 to 2.45 Å, where Ca had 6 O at 2.29 to 2.46 Å. At a charge of 0 the defect has the localised electron. 36% of its orbital is on one Sn, with 32% in all on three O nearby. The Sn's 6 bonds to O, of 2.04 to 2.15 Å, lengthen by between 0.10 and 0.16 Å.", "The 4f electrons of Pm are held in the core, so any band edge, level or trapping that they would bring is left out. At a charge of −1 the extra electrons spread widely from each of the search's usual starting structures that settled in PBEsol, whose conduction band lies too low. So four distorted starting structures were relaxed again at a k-point where that band lies 0.62 eV higher. The lowest structure that kept those electrons localised was relaxed in r²SCAN at the usual k-point, and kept them there too.", "These further numbers aren't settled. The distortion that traps the electron costs 1.27 eV, so that its light would peak at 3.47 eV.", "At a charge of 0 the electron is loosely trapped. In our tests such ones came out up to 1.1 eV deeper than in HSE06, so that charge's energy and levels aren't settled.", "These numbers aren't settled, and are only for information. With the Fermi level at the valence-band top, the formation energy came out at 2.02 eV at a charge of 0. A localised carrier's energy is from an orbital of the distorted cell without it, and moves with its band edge from r²SCAN to HSE06. Counted from the valence-band top, the runs put the level (+1/0) at 4.73 eV.", "O₂ is taken as no richer than at 1000 K and 1 bar, and all else is at 0 K. With the Fermi level less than 2.71 eV above the valence-band top its energy is below zero, so it would form until it had pushed the Fermi level back.", "Only the nearest neighbours are listed, so longer bonds may be left out. HSE06 often makes so wide a gap too narrow, by a few tenths of an eV or, in the widest, by over 2 eV, so levels may lie further from one edge or both than is given, and one just inside the true gap may be missed. The edges' error also passes into the formation energies of charged states, and of those with a shallow or localised carrier.", "The remaining notes are on the crystal's structure and ground state.", "The crystal lies 13 meV per atom above another structure of this formula, a measured one (COD 9015404) in space group Pnma."]}, "run_times": {"this_property": ["Our DFT code, HSE06 single point with band energies (10 atoms, 50 k-points, bands at 2 k-points): 24 s on 16 vCPUs (AMD EPYC).", "Our DFT code, r²SCAN single point with band energies (10 atoms, 196 k-points, bands at 4 k-points): 8 s on 4 vCPUs (AMD EPYC).", "Our DFT code, r²SCAN DFPT Γ-point phonons, permittivity and Born charges with their ground state (10 atoms, 4×4×4 k-mesh, further k-points of its own for the field's response): 13 s on 16 vCPUs (AMD EPYC).", "pydefect, finite-size charge corrections, 13 runs: 2 s each on 4 vCPUs (AMD EPYC), summing to 26 s.", "Its runs, timed or not, include those on the perfect crystal, and any on an element, but not those behind its hull of competing phases."]}}